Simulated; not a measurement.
{"formula": "Fr4CoO4", "space_group": "C2/m", "property": "Bader charges", "method": {"name": "r²SCAN+U+rVV10 (U = 2.3 eV on Co), with Bader's analysis of the density", "program": "our DFT code", "known_error": "In our tests on over 100 crystals, our DFT code's and VASP's mean charges of an element differed by 0.01 e in the median, and by about 0.3 e at most, in perchlorates, where our DFT code's match a calculation with all the electrons."}, "notes": ["A Bader charge is not an oxidation state: in a salt it's usually smaller, and in an alloy it also counts how the atoms share the space.", "Our own script averages the atoms' charges, and gives any maximum of the density on a bond between two like atoms of a non-metal or metalloid to those atoms.", "The values leave out spin–orbit coupling.", "The remaining notes are on the crystal's structure and ground state.", "Nearly all the compounds of Fr from which the hull is built are copies of like elements' compounds, so a missing competing phase is likelier than usual.", "In our tests on oxides, the gap in r²SCAN with a U missed measured ones by 0.5 eV on average, and was about as often too wide as too narrow.", "r²SCAN+U+rVV10 can choose the wrong magnetic order, or give one to a crystal that really has none."], "values": {"mean_charges_e": {"Fr": 0.82, "Co": 1.47, "O": -1.18}, "mean_basin_volumes_Å3": {"Fr": 36.2, "Co": 11.8, "O": 15.8}}, "structure": {"cell": {"a": 10.523, "b": 6.659, "c": 6.693, "beta": 110.34}, "sites": [["Fr", "4i", 0.1907, 0, 0.5874], ["Fr", "4i", 0.3911, 0, 0.1697], ["Co", "2a", 0, 0, 0], ["O", "8j", 0.1057, 0.1915, 0.1675]], "relaxed_in": "r²SCAN+U+rVV10 (U = 2.3 eV on Co)", "starting_structure": "a guess, made by putting other elements into another crystal's structure, with its cell estimated from like compounds, by learned potentials and a fit to DFT's volumes"}, "ground_state": {"method": "r²SCAN+U+rVV10", "program": "our DFT code", "energy_above_hull_meV_per_atom": 74, "magnetic_order": "antiferromagnetic"}, "run_times": {"this_property": ["Our DFT code, r²SCAN+U+rVV10 single point with Bader charges (18 atoms, 90 k-points, spin-polarised): 96 s on 16 vCPUs (Intel Xeon)."]}}